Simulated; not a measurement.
{"formula": "CaMg2WO6", "space_group": "R3", "property": "Raman spectrum", "method": {"name": "harmonic modes at Γ, from force constants, Born charges and Raman tensors by perturbation theory in r²SCAN, with Placzek's formula for a powder's areas at 532 nm and 300 K, off resonance", "program": "The DFT code, with our own scripts for the modes, their symmetries and their areas", "known_error": "In our tests on 40 insulators, half of 110 measured Raman lines were met within 1.4%, and nine in ten within 7%; the line of largest area was the one that is measured strongest in 8 of 10 crystals (whose spectra we took from memory), and no efficiency was set against a measured one."}, "notes": ["Strongest means of largest area. Widths aren't calculated, and a narrow line may stand taller.", "Only a few kinds of bond are examined in naming a mode's motion, so it may also stretch others.", "Stability away from Γ wasn't calculated.", "The values leave out spin–orbit coupling.", "The remaining notes are on the crystal's structure and ground state.", "In a wide-gap oxide of Ti, V, Nb, Ta, Mo or W, the gap in r²SCAN is typically 0 to 15% below the measured edge of absorption, by our tests.", "With spin–orbit coupling a gap in r²SCAN is usually too narrow, so it needn't be nearer the real one than the gap without."], "values": {"lines_allowed_by_symmetry": 18, "strongest_line_cm-1": 797, "strongest_line_percent_of_area": 37, "strongest_line_efficiency_1e-9_per_cm_per_sr": 220, "total_efficiency_1e-9_per_cm_per_sr": 610, "lines": [{"frequency_cm-1": 165, "symmetry": "A", "area_percent_of_strongest": 1, "kinetic_energy_and_motion": "Ca 48%, Mg 26%, W 17%"}, {"frequency_cm-1": 214, "symmetry": "E", "area_percent_of_strongest": 16, "kinetic_energy_and_motion": "Ca 38%, Mg 22%, O 20%"}, {"frequency_cm-1": 223, "symmetry": "A", "area_percent_of_strongest": 29, "kinetic_energy_and_motion": "O 34%, Mg 32%, Ca 23%"}, {"frequency_cm-1": 235, "symmetry": "E", "area_percent_of_strongest": 21, "kinetic_energy_and_motion": "O 68%, Mg 16%"}, {"frequency_cm-1": 274, "symmetry": "E", "area_percent_of_strongest": 25, "kinetic_energy_and_motion": "O 75%, Mg 17%"}, {"frequency_cm-1": 298, "symmetry": "E", "area_percent_of_strongest": 6, "kinetic_energy_and_motion": "Mg 39%, Ca 33%, O 28%"}, {"frequency_cm-1": 310, "symmetry": "A", "area_percent_of_strongest": 3, "kinetic_energy_and_motion": "Mg 69%, O 25%; stretches Mg–O"}, {"frequency_cm-1": 340, "symmetry": "A", "area_percent_of_strongest": 6, "kinetic_energy_and_motion": "O 94%; stretches Mg–O"}, {"frequency_cm-1": 358, "symmetry": "E", "area_percent_of_strongest": 3, "kinetic_energy_and_motion": "Mg 42%, O 41%; stretches Mg–O"}, {"frequency_cm-1": 363, "symmetry": "A", "area_percent_of_strongest": 4, "kinetic_energy_and_motion": "O 40%, Mg 34%, W 16%"}, {"frequency_cm-1": 382, "symmetry": "A", "area_percent_of_strongest": 7, "kinetic_energy_and_motion": "O 90%; stretches Mg–O"}, {"frequency_cm-1": 416, "symmetry": "E", "area_percent_of_strongest": 14, "kinetic_energy_and_motion": "O 63%, Mg 36%; stretches Mg–O"}, {"frequency_cm-1": 499, "symmetry": "E", "area_percent_of_strongest": 3, "kinetic_energy_and_motion": "O 88%; stretches Mg–O and W–O"}, {"frequency_cm-1": 546, "symmetry": "A", "area_percent_of_strongest": "<1", "kinetic_energy_and_motion": "O 83%"}, {"frequency_cm-1": 584, "symmetry": "E", "area_percent_of_strongest": 14, "kinetic_energy_and_motion": "O 96%"}, {"frequency_cm-1": 629, "symmetry": "E", "area_percent_of_strongest": 14, "kinetic_energy_and_motion": "O 94%; stretches W–O"}, {"frequency_cm-1": 635, "symmetry": "A", "area_percent_of_strongest": 7, "kinetic_energy_and_motion": "O 98%; stretches Mg–O and W–O"}, {"frequency_cm-1": 797, "symmetry": "A", "area_percent_of_strongest": 100, "kinetic_energy_and_motion": "O 100%; stretches W–O"}], "optical_modes_by_where_symmetry_allows_them": {"Raman and infrared": "9A + 9E"}, "mean_electronic_permittivity": 3.83}, "structure": {"cell": {"a": 5.282, "c": 14.267}, "sites": [["Ca", "3a", 0, 0, 0], ["Mg", "3a", 0, 0, 0.217], ["Mg", "3a", 0, 0, 0.7192], ["W", "3a", 0, 0, 0.5173], ["O", "9b", 0.0258, 0.3445, 0.121], ["O", "9b", 0.0767, 0.7054, 0.2761]], "relaxed_in": "r²SCAN", "starting_structure": "a calculated one from the Alexandria database"}, "ground_state": {"method": "r²SCAN", "program": "dft", "energy_above_hull_meV_per_atom": 83, "magnetic_order": "none"}, "notes_on_the_results": {"notes": ["In the vibration at 797 cm⁻¹, with the largest move of an atom taken as 0.1 Å, the first-order changes of length include +0.08 to +0.10 Å for W–O (1.89 to 1.97 Å long, and changing most at 1.89), −0.06 to +0.01 Å for Mg–O (1.98 to 2.23 Å long, and changing most at 2.11) and −0.07 to −0.06 Å for Ca–O (2.23 to 2.46 Å long, and changing most at 2.46).", "For the three strongest lines, the sites with at least 15% of the kinetic energy are: O1 (58%) and O2 (42%) in the A line at 797 cm⁻¹; Mg1 (31%), Ca (23%) and O2 (20%) in the A line at 223 cm⁻¹; O1 (43%) and O2 (32%) in the E line at 274 cm⁻¹. An element's sites are numbered in the structure's order.", "Polar modes are given at their transverse frequencies, with only the Raman area that is scattered within about 15 cm⁻¹ of those. Their longitudinal and oblique waves scatter at other frequencies, up to 804 cm⁻¹, and are left out of the lines, the total and the shares."]}, "run_times": {"this_property": ["r²SCAN DFPT Γ-point phonons, permittivity and Born charges with their ground state (10 atoms, 98 k-points, further k-points of its own for the field's response): 11 s on 16 vCPUs (AMD EPYC).", "r²SCAN DFPT Raman tensors and χ⁽²⁾ with their ground state (10 atoms, 3×3×3 k-mesh, 5×5×5 k-mesh for the density and further k-points of its own for the field's response): 53 s on 16 vCPUs (Intel Xeon).", "Together these used 17 vCPU-minutes."]}}